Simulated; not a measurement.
{"formula": "Na2Nb4O11", "space_group": "R-3c", "property": "relaxed structure and formation energy", "method": {"name": "r²SCAN", "program": "dft", "known_error": "On oxides and halides in our tests, it missed measured formation enthalpies by 0.07 eV per atom and volumes by 1% on average. Its competing phases and elements may have used any of our builds. Put on one zero, their energies agreed within 0.13 meV per atom in nine of ten, but about one magnetic run in fifty ended in another state."}, "notes": ["A learned potential took the relaxation's first steps, and DFT finished it. No distortion of lower symmetry was looked for, except any that an order of spins or orbitals brings, so the crystal may be unstable against one.", "The hull is built from a list of measured and predicted phases of these elements, in the same method. Most of those were relaxed by a learned potential and then loosely by DFT, which in a few left the potential's cell as it was.", "In our tests the cohesive energies of 22 transition metals missed by 0.4 eV per atom on average, and a compound carries its elements' errors in proportion.", "A label such as Nb1 counts that element's sites, in the structure's order.", "The formation energy is relative to bcc Na, bcc Nb and O₂ molecules.", "In a wide-gap oxide of Ti, V, Nb, Ta, Mo or W, the gap in r²SCAN is typically 0 to 15% below the measured edge of absorption, by our tests."], "values": {"formation_energy_eV_per_atom": -2.808, "energy_above_hull_meV_per_atom": 8, "cohesive_energy_eV_per_atom": 6.29, "band_gap_eV": 3.17, "gap_is_direct": false, "least_direct_gap_eV": 3.36, "density_g_per_cm3": 4.81, "volume_Å3_per_atom": 12.06, "magnetic_order": "none", "dimensions_of_bonding": 3, "is_polar": false, "nearest_neighbours_Å": {"Nb–O": 1.96, "Na–O": 2.45}, "neighbours": {"Na": "7 O (3 at 2.45, 1 at 2.60 and 3 at 2.74 Å)", "Nb1": "6 O at 1.98 Å [NbO₆ octahedron]", "Nb2": "7 O (6 at 1.96 to 2.03 and 1 at 2.43 Å) [NbO₇ pentagonal bipyramid]", "O1": "3 Nb at 2.03 Å and 1 Na at 2.60 Å", "O2": "3 Nb (2 at 1.99 and 1 at 2.43 Å, the nearest two 157° apart)", "O3": "2 Nb at 1.96 and 1.98 Å (135° apart) and 2 Na at 2.45 and 2.74 Å"}, "shortest_distances_of_other_pairs_Å": {"Nb–Nb": 3.45, "Na–Nb": 3.59, "Na–Na": 3.59}, "lowest_mixture_of_other_formulas": [{"formula": "NaNb3O8", "space_group": "P2_1/c", "share_of_atoms": 0.706, "formation_energy_eV_per_atom": -2.847, "structure_is_by_analogy": true}, {"formula": "NaNbO3", "space_group": "R3c", "share_of_atoms": 0.294, "formation_energy_eV_per_atom": -2.741, "structure_is_from": "the Materials Project"}], "energy_above_that_mixture_meV_per_atom": 8}, "measured": ["Measured at 300 K, in space group Cc: a = 10.843 Å, b = 6.166 Å, c = 12.752 Å and β = 106.18° (Masó and West, Journal of Materials Chemistry, 2010; COD 7212163). The relaxed volume is 0.1% larger. The relaxed crystal is more symmetric than the measured one: its cell's shape differs by strains of up to 0.9%, and its atoms are displaced by up to 0.17 Å.", "Measured on Na2Nb4O11 (C2/c): band gap 3.6 eV (powder).", "Measured on Na2Nb4O11 (C2/c): density 4.75 g/cm³ (directly measured density).", "Measured on Na2Nb4O11 (C2/c): volume 12.01 Å³/atom (diffraction)."], "structure": {"cell": {"a": 6.223, "c": 36.676}, "sites": [["Na", "12c", 0, 0, 0.1652], ["Nb", "6b", 0, 0, 0], ["Nb", "18e", 0.3624, 0, 0.25], ["O", "12c", 0, 0, 0.0941], ["O", "18e", 0.7536, 0, 0.25], ["O", "36f", 0.0329, 0.2774, 0.5307]], "relaxed_in": "r²SCAN", "before_relaxation": {"source": "a calculated one from the Materials Project", "space_group": "R-3c", "cell": {"a": 6.308, "c": 37.259}, "sites": [["Na", "12c", 0, 0, 0.1675], ["Nb", "6b", 0, 0, 0], ["Nb", "18e", 0.3628, 0, 0.25], ["O", "12c", 0, 0, 0.0952], ["O", "18e", 0.7531, 0, 0.25], ["O", "36f", 0.0312, 0.2767, 0.5317]]}}, "notes_on_the_results": {"notes": ["Through its 7 O, Na shares edges with 3 Na and 6 Nb, and corners with 3 Nb. Through its 6 O, Nb1 shares edges with 6 Na, and corners with 6 Nb (Nb–O–Nb 135°). Through its 7 O, Nb2 shares edges with 2 Na and 4 Nb, and corners with 2 Na and 4 Nb.", "Another structure of this formula, a measured one (COD 7212163) in space group Cc, lies 2 meV per atom below the crystal, which counts as a tie, and has nearly the same volume.", "The relaxed crystal is itself among the listed phases, one from the Materials Project, and the Materials Project or the COD lists a sample in its space group.", "No moments survive from a start with parallel spins.", "The band gap is indirect, from Γ to the zone-boundary point k = (0, 0.5, 1). The least direct gap lies at the zone-boundary point k = (0, 0.5, 1). Here k is in the reciprocal axes of the conventional cell."]}, "run_times": {"relaxation_and_ground_state": ["The learned potential PET-MAD, first guess at the structure, which DFT may not use (34 atoms): 16 s on 4 vCPUs (AMD EPYC).", "r²SCAN single point (34 atoms, 32 k-points, spin-polarised): 24 s on 4 vCPUs (AMD EPYC).", "r²SCAN single point (34 atoms, 100 k-points): 9 s on 16 vCPUs (AMD EPYC).", "r²SCAN relaxation (34 atoms, 32 k-points, 6 steps): 13 s on 16 vCPUs (AMD EPYC).", "r²SCAN single point with band energies, 2 runs (34 atoms, 32 k-points): 9 s (bands at 20 k-points) and 11 s (bands at 39 k-points) on 16 vCPUs (AMD EPYC).", "Together these used 14 vCPU-minutes."]}}